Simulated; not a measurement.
{"formula": "SrHPO3·H2O", "space_group": "P2_1/c", "property": "Bader charges", "method": {"name": "r²SCAN+rVV10, with Bader's analysis of the density", "program": "our DFT code", "known_error": "In our tests on over 100 crystals, our DFT code's and VASP's mean charges of an element differed by 0.01 e in the median, and by about 0.3 e at most, in perchlorates, where our DFT code's match a calculation with all the electrons."}, "notes": ["Sites are numbered by element in the order of the structure's list, and are given only where an element's atoms differ by 0.05 e or more.", "A Bader charge is not an oxidation state: in a salt it's usually smaller, and in an alloy it also counts how the atoms share the space.", "Our own script averages the atoms' charges, and gives any maximum of the density on a bond between two like atoms of a non-metal or metalloid to those atoms.", "The remaining notes are on the crystal's structure and ground state.", "The gap in r²SCAN+rVV10 is typically 20 to 30% too narrow, by our tests."], "values": {"mean_charges_e": {"Sr": 1.7, "H": 0.22, "P": 3.67, "O": -1.51}, "charges_of_unlike_sites_e": {"H1": 0.62, "H2": -0.61, "H3": 0.64, "O1": -1.58, "O2": -1.57, "O3": -1.57, "O4": -1.3}, "mean_basin_volumes_Å3": {"Sr": 16.9, "H": 4.5, "P": 3.6, "O": 16.7}}, "structure": {"cell": {"a": 7.387, "b": 7.031, "c": 8.178, "beta": 107.97}, "sites": [["Sr", "4e", 0.1284, 0.1464, 0.3414], ["H", "4e", 0.3052, 0.0476, 0.7242], ["H", "4e", 0.4001, 0.7453, 0.5005], ["H", "4e", 0.4942, 0.1233, 0.7022], ["P", "4e", 0.2302, 0.6599, 0.5069], ["O", "4e", 0.0725, 0.6891, 0.9564], ["O", "4e", 0.1818, -0.0017, 0.8716], ["O", "4e", 0.269, 0.5905, 0.6904], ["O", "4e", 0.3546, 0.1319, 0.6522]], "relaxed_in": "r²SCAN+rVV10", "starting_structure": "a measured one from the Crystallography Open Database"}, "ground_state": {"method": "r²SCAN+rVV10", "program": "our DFT code", "energy_above_hull_meV_per_atom": 28, "magnetic_order": "none"}, "run_times": {"this_property": ["Our DFT code, r²SCAN+rVV10 single point with Bader charges (36 atoms, 96 k-points): 29 s on 16 vCPUs (AMD EPYC)."]}}